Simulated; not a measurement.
{"formula": "MgMoF6", "space_group": "P-31c", "property": "band gap and magnetic moments under pressure", "method": {"name": "r²SCAN+U (U = 2.7 eV on Mo), from cells of slightly less and more volume with the shape and atoms relaxed, at 0 K", "program": "dft", "known_error": "In our tests of r²SCAN on nine mostly stiff crystals without moments, the gap's dE/d ln V was on average 1.0 eV from the measured one and its dE/dP 7 meV per GPa, though a soft crystal's error per GPa can be many times that, and those tests say nothing of a magnet's slopes."}, "notes": ["The remaining notes are on the crystal's structure and ground state.", "The gap in r²SCAN+U may be too narrow, but a U on Mo or W can also open a gap in a crystal that is really a metal.", "r²SCAN+U can choose the wrong magnetic order, or give one to a crystal that really has none."], "caution": "Some of these results are doubtful; see the notes after them.", "values": {"gap_slope_with_pressure_meV_per_GPa": -1.4, "gap_slope_with_log_volume_eV": 0.05, "least_direct_gap_slope_with_log_volume_eV": -0.12, "log_moment_slope_with_log_volume": 0.01, "hydrostatic_bulk_modulus_GPa": 36.1}, "structure": {"cell": {"a": 4.968, "c": 9.491}, "sites": [["Mg", "2c", "1/3", "2/3", 0.25], ["Mo", "2b", 0, 0, 0], ["F", "12i", 0.0312, 0.3306, 0.1247]], "relaxed_in": "r²SCAN+U (U = 2.7 eV on Mo)", "starting_structure": "a calculated one from the Alexandria database"}, "ground_state": {"method": "r²SCAN+U", "program": "dft", "energy_above_hull_meV_per_atom": 10, "band_gap_eV": 2.03, "magnetic_order": "antiferromagnetic", "kind_of_order_is_decided_in_this_method": false}, "notes_on_the_results": {"notes": ["With 2% less and more volume (steps of 0.02 in ln V), and the shape and atoms relaxed, in the same magnetic order, the pressure changes by +0.77 and −0.68 GPa, which is a bulk modulus of 36.1 GPa. Each 1% of volume changes a by 0.45% and c by 0.10%.", "The r²SCAN+U gap changes by −2 meV when squeezed and by 0 meV when stretched, so dE/d ln V is 0.05 eV and dE/dP is −1.4 meV per GPa. The two sides differ, so that slope is rough.", "The least direct gap changes by +2 meV when squeezed and by −2 meV when stretched, so its dE/d ln V is −0.12 eV and its dE/dP is 3.3 meV per GPa.", "The integral of the spin density's size, which is 0.26 μB per atom, changes by −0.01% when squeezed and by +0.01% when stretched, so d ln m/d ln V is 0.01.", "Its elastic constants didn't settle whether the structure is mechanically stable, and these results are for it with its symmetry kept.", "A slope of under 1 eV in the volume is within the method's error, so even its sign is unsure.", "The remaining notes are on the crystal's structure and ground state.", "The crystal lies 10 meV per atom above another structure of this formula, one from the Materials Project in space group R-3.", "The magnetic order is undecided, since the lowest states are too close to rank with confidence.", "The gap depends on the order: in r²SCAN+U and on the same k-points, another state, with a net moment of 2.0 μB per formula unit, has a gap that is 0.17 eV narrower."]}, "run_times": {"this_property": ["r²SCAN+U relaxation in a fixed cell, 5 runs (16 atoms, 256 k-points, spin-polarised): from 14 s (1 step) to 25 s (4 steps) on 16 vCPUs (AMD EPYC), summing to 92 s.", "r²SCAN+U single point with band energies, 3 runs (16 atoms, 256 k-points, spin-polarised): from 14 s (bands at 40 k-points) to 17 s (bands at 41 k-points) on 16 vCPUs (AMD EPYC), summing to 47 s.", "Together these used 37 vCPU-minutes."]}}